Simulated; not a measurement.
{"formula": "Sc3RhGa3", "space_group": "C2/m", "property": "orbital make-up of the electronic states", "method": {"name": "r²SCAN, with Löwdin's projections of the states", "program": "our DFT code", "known_error": "In our tests on 61 crystals, our DFT code and VASP agreed within 0.05 eV on a centre and 1 point on a share nine times in ten, but another choice of orbitals often changes a share by 10 to 60% of itself, and typically moves a centre by 0.1 eV, or by 0.3 for an early metal's d and 0.7 for a metal's p."}, "notes": ["Our DFT code projects the states on free atoms' orbitals, made orthogonal by Löwdin's method, and our own script averages over energy, so counts and shares are approximate.", "A shell's centre is the mean energy of the middle 80% of its filled states, over all its element's atoms, and its marks are the means around their 10% and 90% points. Its count includes its share of the bonds, so a formally empty shell has one too.", "Energies are from the Fermi level, and states are counted down to −12 eV, or −17 for Sc 3d, Ga 4s and Ga 4p. A shell may have gaps between its marks, so its centre is a mean and needn't be a level. Weight in a distant band can pull a mark far out, and the centre too.", "Densities of states are of both spins, and are converged to about 5%, except beside narrow peaks and in dips. Those at the Fermi level are averaged over about 0.1 eV, so beside a steep edge they take in its tail.", "The rest of the states lies in shells that aren't named, such as most elements' outer s, or in no orbital, as between the atoms. Most metals' empty p shells aren't projected on, so their neighbours' counts and shares take in part of that weight.", "The d shell of Sc is wide enough to take in part of the neighbours' states, so its weight in the filled states and at the Fermi level can be too high."], "values": {"filled_shells": {"Sc 3d": {"electrons_per_atom": 1.7, "centre_eV": -1.59, "lower_mark_eV": -5.2, "upper_mark_eV": -0.3}, "Rh 4d": {"electrons_per_atom": 8.4, "centre_eV": -2.64, "lower_mark_eV": -4.2, "upper_mark_eV": -1.3}, "Ga 4s": {"electrons_per_atom": 1.2, "centre_eV": -6.57, "lower_mark_eV": -8.6, "upper_mark_eV": -2.7}, "Ga 4p": {"electrons_per_atom": 2.6, "centre_eV": -2.35, "lower_mark_eV": -5.8, "upper_mark_eV": -0.5}}, "states_at_the_fermi_level_per_eV_per_atom": 0.45, "mean_states_per_eV_per_atom_in_ranges_from_the_fermi_level": {"−1.5 to 0 eV": 0.71, "−0.3 to 0 eV": 0.56, "0 to 0.3 eV": 0.61, "0 to 1.5 eV": 0.67}, "shares_at_the_fermi_level_percent": {"Sc 3d": 57, "Ga 4p": 27, "Rh 4d": 10, "Ga 4s": 1, "the rest": 5}, "states_at_the_fermi_level_per_eV_per_atom_of_its_element": {"Sc 3d": 0.59, "Rh 4d": 0.3, "Ga 4s": 0.015, "Ga 4p": 0.28}}, "structure": {"cell": {"a": 10.264, "b": 4.08, "c": 13.318, "beta": 109.21}, "sites": [["Sc", "4i", 0.027, 0, 0.3809], ["Sc", "4i", 0.1042, 0, 0.9233], ["Sc", "4i", 0.232, 0, 0.2342], ["Rh", "4i", 0.2584, 0, 0.6013], ["Ga", "4i", 0.3694, 0, 0.4581], ["Ga", "4i", 0.3872, 0, 0.9243], ["Ga", "4i", 0.4768, 0, 0.7676]], "relaxed_in": "r²SCAN", "starting_structure": "a calculated one from the Alexandria database"}, "ground_state": {"method": "r²SCAN", "program": "our DFT code", "energy_above_hull_meV_per_atom": 44, "magnetic_order": "none"}, "notes_on_the_results": {"notes": ["Within 1.5 eV of the Fermi level the density of states, per eV and atom and averaged over about 0.1 eV, is highest (0.87) at −0.90 eV. Within 1.5 eV of the Fermi level it is lowest (0.45) at the Fermi level."]}, "run_times": {"this_property": ["Our DFT code, r²SCAN single point with density of states (14 atoms, 10×10×10 k-mesh, 18×18×18 k-mesh for the density of states): 4.4 min on 16 vCPUs (AMD EPYC)."]}}